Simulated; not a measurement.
{"material": "amorphous SiO₂/largely crystalline HfO₂ with an oxide layer of 75% Ta and 25% Ce", "family": "dipole layers between amorphous silica and largely crystalline hafnia", "design": {"dopant": "Ce", "codopant": "Ta", "share": 75}, "added_cations_1e14_per_cm2": {"Ce": 1.81, "Ta": 5.44}, "method": "Learned potentials made this structure. NEP89 quenched the two films, and PET-MAD relaxed them, and then, with every mass set to 25 u, melted the middle of the stack at 5000 K, held it at 3200 K for 4.5 ps, cooled it to 1400 K in 9 ps and then to 100 K, and relaxed it. r²SCAN at 500 eV (PAW, Γ point, dipole correction) then relaxed it for up to 12 steps, towards 0.12 eV/Å. Atoms tagged 0 stayed where the potentials put them, and those tagged 2 moved as one body. The undoped stacks' and crystalline oxides' values were calculated beforehand in the DFT code, with the same PAW files. A threshold shift is the vacuum step of a blank, which is the same stack with a layer of HfO₂, less this stack's.", "check_against_measurements": "This method missed its check: for six elements, differences between mean shifts were 0.32 V off, where 0.25 was allowed and predicting no change gives 0.44. That supports a large change's direction, and not its size. The other quantities are unchecked. No measured shift was compared for Ce.", "limits": "There is no silicon channel, gate metal or fixed charge, and the layer was put at the interface by hand. The potentials have no explicit long-range electrostatics. PET-MAD's energies favour large dipoles more than r²SCAN's do, so it probably exaggerates differences between layers. The slab's free faces can set its gap. The melt's height is fixed by an assumed volume for each oxide, which the added thickness mostly repeats.", "note": "This is one small glass. Its step scatters from glass to glass by 0.6 to 1.2 V, depending on the layer, so only the mean of many is a prediction. A state's shares are as the DFT code divides it among the atoms, and another division would give other shares.", "zero_of_the_shifts": "The blank only adds HfO₂ to HfO₂, which should shift nothing, yet its vacuum step lies 0.26 ± 0.05 V from that of the stack with no layer, for an unknown cause. So the zero of these shifts is unsure by about that much, and those from the blank were mostly more negative than the measured ones.", "threshold_shift_of_all_cells_V": {"mean": -0.377, "standard_error": 0.063, "cells": 125, "mean_from_the_stack_with_no_layer": -0.113}, "r2SCAN": {"vacuum_step_hafnia_less_silica_eV": -1.338, "slab_gap_eV": 1.716, "highest_filled_state_shares": {"O": 0.95, "Si": 0.0, "Hf": 0.05, "Ce": 0.0, "Ta": 0.0}, "lowest_empty_state_shares": {"O": 0.03, "Si": 0.0, "Hf": 0.0, "Ce": 0.97, "Ta": 0.0}, "threshold_shift_V": -0.187, "largest_force_left_eV_per_angstrom": 0.545, "dopants": {"Ce": {"effective_coordination_number": 3.42, "oxygen_bond_angstrom": 2.119, "share_of_its_oxygens_on_Si": 0.12, "share_of_its_oxygens_on_Hf": 0.88}, "Ta": {"effective_coordination_number": 4.89, "oxygen_bond_angstrom": 1.932, "share_of_its_oxygens_on_Si": 0.19, "share_of_its_oxygens_on_Hf": 0.77}}, "Si_O_Si_bridges": 44, "oxygens_on_one_Si": 8, "O_O_bonds": 0}, "structure_from_the_learned_potentials": {"cell_angstrom": [10.5, 10.5, 30.0], "elements": "O Si Si O O O Si O O O O Si O Si Si O Si Si O O O Si Si O O O O O O O O O Si O O O Si Si O O O Si O O O O Si O Si O Si O O O O Si O O Si Si O O Si Si O O Si O Si O O O Hf O O Hf O O Hf O O O Hf Hf Hf O O Hf O O Hf O O Hf O O O Hf O O O O O O Hf Hf O O O O O O O O O O O Hf Hf O O O O O O Hf Hf O O Hf O O Hf Hf Hf O O O O Hf O Hf Hf Hf O Ce Ta O O O Ta O Ce Ta Ta O O O Ta O O O O O O O O Ta O O O", "tags": "110111100111101011111011101101111001010000000011000001100111110010010000122122112221122122111222111111122111211212221221112122122211222221111221111111111111111111111111111", "positions_angstrom": [[1.68, 2.744, 9.823], [1.644, 7.978, 9.546], [0.545, 3.571, 8.98], [8.371, 4.49, 14.957], [10.145, 4.175, 10.214], [8.232, 3.492, 12.151], [4.686, 1.838, 11.945], [4.433, 6.752, 5.393], [5.133, 9.379, 5.889], [5.153, 9.106, 10.145], [4.838, 5.47, 9.608], [9.584, 6.879, 11.128], [9.487, 10.141, 11.006], [8.955, 9.348, 7.03], [5.072, 6.454, 12.822], [5.259, 4.156, 5.449], [2.541, 4.756, 13.594], [8.618, 9.466, 12.192], [2.181, 4.28, 12.086], [5.155, 1.182, 10.541], [2.023, 6.126, 18.977], [8.358, 6.497, 8.283], [3.992, 8.674, 11.177], [5.436, 3.267, 12.059], [3.055, 1.894, 11.916], [4.256, 7.725, 7.83], [8.763, 6.407, 9.822], [9.859, 5.897, 12.376], [6.817, 6.023, 8.207], [5.201, 1.095, 13.292], [1.364, 5.656, 14.245], [7.074, 9.854, 12.516], [5.739, 0.004, 9.609], [9.848, 2.943, 8.006], [9.446, 10.3, 8.244], [4.296, 7.133, 11.574], [4.066, 5.213, 5.827], [1.798, 2.822, 11.469], [5.896, 3.523, 7.859], [5.955, 1.586, 5.934], [10.474, 4.151, 5.716], [6.244, 3.152, 6.313], [1.408, 8.662, 8.067], [2.59, 8.597, 5.826], [10.284, 9.016, 6.104], [8.441, 7.936, 7.603], [6.765, 4.131, 11.745], [8.968, 1.895, 10.13], [6.064, 0.06, 6.547], [7.864, 3.404, 6.127], [1.165, 8.214, 6.534], [2.559, 4.74, 5.379], [1.379, 4.453, 7.883], [7.328, 10.41, 9.681], [4.085, 9.497, 12.552], [1.242, 4.994, 6.331], [0.971, 6.608, 6.362], [2.464, 6.587, 9.345], [9.474, 3.023, 11.19], [8.864, 0.346, 9.685], [8.562, 7.922, 11.825], [6.983, 4.162, 10.142], [9.262, 3.897, 6.791], [3.867, 6.323, 8.62], [2.574, 8.94, 10.456], [5.434, 0.229, 8.047], [4.122, 8.143, 6.232], [0.373, 7.609, 10.453], [6.134, 4.733, 8.921], [9.126, 5.378, 7.433], [7.634, 10.082, 6.39], [3.843, 5.244, 7.426], [2.872, 9.645, 16.845], [5.648, 7.783, 22.804], [5.647, 0.006, 22.61], [9.62, 6.023, 14.382], [9.147, 7.782, 22.802], [7.399, 5.296, 24.565], [1.961, 0.031, 20.52], [7.446, 6.468, 20.853], [9.15, 0.006, 22.611], [0.397, 2.856, 24.615], [9.148, 4.004, 24.192], [4.228, 2.152, 19.035], [6.092, 0.924, 16.557], [3.897, 5.297, 24.565], [9.146, 2.532, 22.802], [5.689, 4.988, 20.456], [3.897, 8.105, 24.617], [7.397, 2.855, 24.621], [7.532, 2.491, 19.169], [7.627, 2.386, 16.882], [0.42, 1.26, 21.021], [9.149, 9.253, 24.194], [0.398, 8.105, 24.617], [0.398, 0.047, 24.568], [2.981, 8.077, 15.582], [9.19, 5.149, 20.378], [5.026, 2.364, 15.691], [3.664, 1.158, 20.671], [10.457, 7.75, 15.217], [9.352, 1.405, 18.833], [9.625, 9.972, 16.637], [0.396, 5.297, 24.565], [2.148, 4.003, 24.192], [9.222, 0.192, 20.518], [3.937, 6.336, 20.996], [2.915, 3.116, 17.653], [7.397, 0.046, 24.568], [8.717, 4.193, 18.481], [7.19, 10.097, 15.261], [9.149, 5.256, 22.608], [10.251, 5.359, 16.398], [2.148, 0.006, 22.61], [5.648, 5.257, 22.609], [5.648, 2.532, 22.805], [7.605, 1.328, 20.885], [5.648, 4.003, 24.192], [7.397, 6.668, 23.092], [5.659, 6.349, 18.967], [1.935, 0.808, 15.904], [7.116, 7.832, 17.338], [2.148, 2.531, 22.803], [0.521, 4.039, 20.283], [3.898, 2.856, 24.618], [3.897, 1.416, 23.093], [0.672, 7.744, 19.408], [7.398, 8.105, 24.619], [2.147, 5.257, 22.609], [2.148, 9.253, 24.193], [3.988, 5.52, 13.593], [6.062, 8.739, 20.059], [0.397, 6.667, 23.091], [5.648, 9.253, 24.194], [0.396, 1.417, 23.092], [2.147, 7.783, 22.801], [3.898, 0.047, 24.569], [1.685, 0.386, 18.515], [7.529, 3.971, 20.677], [0.14, 0.942, 17.357], [0.5, 6.433, 21.025], [7.397, 1.417, 23.094], [3.897, 6.668, 23.091], [4.391, 7.857, 19.683], [0.284, 2.459, 12.027], [5.218, 7.241, 16.22], [5.573, 9.778, 13.735], [3.876, 5.816, 16.534], [4.761, 9.926, 15.485], [3.587, 3.89, 20.301], [7.466, 7.767, 19.179], [2.672, 3.465, 14.611], [1.758, 6.512, 16.36], [3.176, 2.312, 16.023], [8.902, 8.946, 15.209], [0.239, 9.261, 20.576], [9.324, 6.79, 19.106], [10.416, 2.628, 16.345], [2.071, 5.009, 20.52], [6.105, 1.109, 18.571], [8.059, 7.314, 14.749], [4.039, 0.843, 17.396], [2.61, 8.674, 20.083], [1.34, 8.392, 17.591], [6.399, 5.582, 12.406], [8.487, 9.294, 19.294], [5.705, 3.514, 19.045], [9.02, 3.828, 16.576], [4.266, 8.537, 17.818], [9.418, 9.738, 13.589], [5.51, 7.681, 13.845]]}, "structure_after_r2SCAN": {"cell_angstrom": [10.5, 10.5, 30.0], "elements": "O Si Si O O O Si O O O O Si O Si Si O Si Si O O O Si Si O O O O O O O O O Si O O O Si Si O O O Si O O O O Si O Si O Si O O O O Si O O Si Si O O Si Si O O Si O Si O O O Hf O O Hf O O Hf O O O Hf Hf Hf O O Hf O O Hf O O Hf O O O Hf O O O O O O Hf Hf O O O O O O O O O O O Hf Hf O O O O O O Hf Hf O O Hf O O Hf Hf Hf O O O O Hf O Hf Hf Hf O Ce Ta O O O Ta O Ce Ta Ta O O O Ta O O O O O O O O Ta O O O", "tags": "110111100111101011111011101101111001010000000011000001100111110010010000122122112221122122111222111111122111211212221221112122122211222221111221111111111111111111111111111", "positions_angstrom": [[1.691, 2.742, 9.807], [1.671, 7.999, 9.54], [0.545, 3.571, 8.98], [9.125, 4.367, 14.961], [10.176, 4.19, 10.22], [8.299, 3.493, 12.136], [4.748, 1.91, 11.878], [4.433, 6.752, 5.393], [5.133, 9.379, 5.889], [5.205, 9.212, 10.195], [4.837, 5.458, 9.605], [9.612, 6.941, 11.101], [9.556, 10.145, 11.057], [8.955, 9.348, 7.03], [5.306, 6.53, 12.733], [5.259, 4.156, 5.449], [2.923, 4.686, 13.531], [8.766, 9.447, 12.292], [2.417, 4.237, 12.058], [5.26, 1.307, 10.472], [2.922, 6.294, 18.825], [8.358, 6.497, 8.283], [4.043, 8.702, 11.176], [5.482, 3.346, 12.049], [3.121, 1.845, 11.832], [4.256, 7.725, 7.83], [8.795, 6.407, 9.817], [10.063, 6.003, 12.334], [6.817, 6.023, 8.207], [5.239, 1.134, 13.203], [1.766, 5.588, 14.197], [7.277, 10.008, 12.64], [5.804, 0.073, 9.598], [9.848, 2.943, 8.006], [9.446, 10.3, 8.244], [4.452, 7.177, 11.522], [4.066, 5.213, 5.827], [1.886, 2.82, 11.442], [5.896, 3.523, 7.859], [5.955, 1.586, 5.934], [10.474, 4.151, 5.716], [6.244, 3.152, 6.313], [1.408, 8.662, 8.067], [2.59, 8.597, 5.826], [10.284, 9.016, 6.104], [8.441, 7.936, 7.603], [6.853, 4.14, 11.7], [9.079, 1.878, 10.154], [6.064, 0.06, 6.547], [7.864, 3.404, 6.127], [1.165, 8.214, 6.534], [2.559, 4.74, 5.379], [1.379, 4.453, 7.883], [7.383, 10.446, 9.698], [4.101, 9.468, 12.598], [1.242, 4.994, 6.331], [0.971, 6.608, 6.362], [2.47, 6.593, 9.359], [9.556, 3.022, 11.203], [8.933, 0.327, 9.721], [8.543, 7.946, 11.788], [7.026, 4.13, 10.096], [9.262, 3.897, 6.791], [3.867, 6.323, 8.62], [2.626, 8.937, 10.456], [5.434, 0.229, 8.047], [4.122, 8.143, 6.232], [0.366, 7.711, 10.412], [6.134, 4.733, 8.921], [9.126, 5.378, 7.433], [7.634, 10.082, 6.39], [3.843, 5.244, 7.426], [3.767, 9.687, 16.992], [6.744, 7.951, 22.698], [6.743, 0.175, 22.505], [10.132, 5.988, 14.336], [10.243, 7.951, 22.697], [8.495, 5.465, 24.459], [3.054, 0.212, 20.418], [8.527, 6.565, 20.743], [10.246, 0.174, 22.505], [1.493, 3.024, 24.509], [10.244, 4.172, 24.086], [5.182, 2.434, 18.942], [6.895, 1.008, 16.564], [4.993, 5.466, 24.46], [10.242, 2.7, 22.697], [6.748, 5.16, 20.343], [4.993, 8.274, 24.512], [8.493, 3.023, 24.515], [8.481, 2.499, 19.144], [8.472, 2.363, 16.86], [1.471, 1.424, 20.895], [10.245, 9.421, 24.088], [1.494, 8.273, 24.511], [1.494, 0.216, 24.462], [3.622, 8.163, 15.589], [10.228, 5.111, 20.326], [5.832, 2.4, 15.585], [4.693, 1.422, 20.58], [10.95, 7.672, 15.253], [10.265, 1.376, 18.709], [10.368, 10.001, 16.472], [1.492, 5.466, 24.46], [3.244, 4.171, 24.086], [10.376, 0.271, 20.437], [5.086, 6.623, 20.822], [3.817, 3.252, 17.517], [8.493, 0.214, 24.462], [9.705, 4.117, 18.478], [7.746, 9.978, 15.551], [10.245, 5.425, 22.502], [10.979, 5.379, 16.419], [3.244, 0.174, 22.505], [6.744, 5.425, 22.504], [6.744, 2.7, 22.699], [8.714, 1.361, 20.818], [6.744, 4.172, 24.086], [8.493, 6.836, 22.986], [6.868, 6.572, 18.8], [2.793, 0.778, 15.917], [8.514, 7.978, 17.194], [3.244, 2.7, 22.697], [1.599, 4.165, 20.222], [4.994, 3.024, 24.512], [4.993, 1.585, 22.988], [1.517, 7.957, 19.4], [8.494, 8.273, 24.514], [3.243, 5.425, 22.503], [3.244, 9.421, 24.087], [4.272, 5.583, 13.528], [7.41, 8.951, 19.829], [1.493, 6.835, 22.985], [6.744, 9.422, 24.088], [1.492, 1.585, 22.987], [3.243, 7.952, 22.695], [4.994, 0.215, 24.463], [2.479, 0.429, 18.462], [8.512, 4.039, 20.658], [0.998, 0.876, 17.17], [1.573, 6.599, 20.944], [8.493, 1.586, 22.988], [4.993, 6.836, 22.986], [5.635, 8.137, 19.546], [0.382, 2.528, 12.058], [6.312, 7.161, 16.089], [5.654, 9.821, 13.626], [4.952, 5.901, 16.35], [5.28, 10.111, 15.419], [4.661, 4.168, 20.186], [8.693, 7.78, 19.048], [3.276, 3.435, 14.544], [2.397, 6.676, 16.229], [3.99, 2.33, 15.931], [9.348, 8.835, 15.416], [1.484, 9.392, 20.751], [10.394, 6.656, 18.996], [11.322, 2.62, 16.254], [3.083, 5.241, 20.374], [6.95, 1.241, 18.596], [8.472, 7.149, 14.767], [4.886, 0.96, 17.436], [3.827, 8.971, 19.721], [2.1, 8.509, 17.54], [6.596, 5.631, 12.3], [10.069, 9.095, 19.266], [6.744, 3.71, 18.924], [9.926, 3.786, 16.561], [5.437, 8.599, 17.614], [9.64, 9.522, 13.647], [5.827, 7.746, 13.721]]}, "run_times": ["melt and quench of 2 cells with the learned potential PET-MAD, 64 runs (171 atoms): 2,213 to 5,624 s each on 4 vCPUs (AMD EPYC, Intel Xeon).", "r²SCAN relaxation, 128 runs (171 atoms): 453 to 12,162 s each on 16 vCPUs (AMD EPYC, Intel Xeon).", "HSE06 single point, 4 runs (171 atoms): 829 to 1,451 s each on 16 vCPUs (Intel Xeon)."]}